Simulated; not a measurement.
{"step": "CH4* → CH3* + H*", "face": "Al₃Ti(110)", "about": "Part of a network of reactions for the thermal atomic layer deposition of Al3Ti on itself. The slab was cut from the crystal at rev-vdW-DF2's lattice (a = 3.833, c = 8.610 Å), and is 8.1 Å thick, with its lowest 57% of atoms held and Al outermost. In rev-vdW-DF2 it had the lowest surface energy of 23 endings of 9 low-index faces that aren't polar, each in its smallest cell, at chemical potentials midway between those of the film's equilibria with its two neighbouring solids. In rev-vdW-DF2's tests of this slab with Cl, CO and an adatom, a finer k-mesh than the energies' moved an energy of adsorption by up to 0.03 eV (1.9%), a wider cell (where the site was the same) by 0.007 eV (0.5%), and more held layers by 0.07 eV (4.5%), where the percentages are of those energies' mean size.", "method": "Plane-wave PAW DFT in our DFT code. rev-vdW-DF2 made the structures and vibrations, from starts that learned potentials proposed, and r²SCAN+rVV10, optB88-vdW and RPBE are single points on those structures. optB88-vdW is close kin to rev-vdW-DF2, so their agreement shows little, and RPBE has no dispersion, so it binds large fragments too weakly. A star marks what is adsorbed. Each fragment is alone in its cell on a clean face, where a film that grows is crowded and rough. Energies are electronic, with no zero-point energy unless they say so. The slab is Al66Ti18, with its lowest 48 atoms held, in a cell of 1.40 nm² by 25 Å, with a dipole correction. Its k-mesh is 2×2 shifted for structures and 3×3 shifted for energies, which are extrapolated from a Gaussian smearing of 0.2 eV. Each energy had a search for lower electronic states. rev-vdW-DF2's also tested for a magnet, and the other methods have spin only where it found one. Wavenumbers are with the slab held still, so by the reduced mass the stretch of a bond to one of its atoms is too low, by up to about half where that atom is much the lighter. Reactants and products are each at their lowest found, and apart, from runs that aren't among those timed here. Free molecules and solids were relaxed in rev-vdW-DF2 too, in cells and meshes of their own, and each method has one cutoff for them and the slab. Atoms count as bonded within 1.22 times the sum of their covalent radii plus 0.1 Å, and hollows of different stacking aren't told apart.", "search": "The learned potential PET-MAD began 18 scans and 40 guesses with the bonds half made, and refined the lowest, which it also tried at 24 other places. Another learned potential climbed from 32 copies of the lowest tops. DFT tried 2 of the lowest paths, and a lower one may exist. Moves between sites and conformers are taken to be faster than the step. One calculator jumped between all these structures, which is the likely cause of any warning on its trajectory's energy.", "known_errors": ["Against 15 barriers of small molecules on Ru, Rh, Ir and NiAl, derived from measurements (three are those of functionals that match molecular beams, one of them RPBE), the mean absolute error was 0.41 eV (46% of the mean size) in rev-vdW-DF2, 0.50 (55%) in r²SCAN+rVV10, 0.35 (39%) in optB88-vdW and 0.16 (18%) in RPBE. On average rev-vdW-DF2 put the 7 from the gas 0.56 eV (77%) too low, the 5 splittings on the surface 0.29 eV (31%) too low and the 3 recombinations 0.28 eV (22%) too high. In rev-vdW-DF2, 29 differences between them of over 0.2 eV (0.87 on average) were 58% off, and 86% had the right sign. So rev-vdW-DF2 missed our pass mark (0.2 eV and 25%, with differences under 50% off and 85% right in sign). RPBE met it. Trends between faces are barely tested. No measured case had a halogen, a precursor or a large ligand, or was on Mo or a silicide.", "A random 162 steps were searched again on PET-MAD alone, about three times as hard and from another seed. In rev-vdW-DF2 its top was over 0.1 eV lower (about 14% of a typical barrier) in 24, and that much higher in 11. Only 10 of the lower ones were converged saddles that lead to the products, and those were at most 0.5 eV lower.", "As a test of the program alone, VASP made r²SCAN+rVV10 single points on the same structures for 1099 steps of smaller fragments without spin. Its barriers differed from our DFT code's by a mean 0.004 eV (0.6% of their mean size), and by at most 0.03."], "outcome": "The top is a saddle that was converged on DFT's forces, with a negative curvature along its mode. DFT relaxations from its two sides gave the structures before and after it. Those could stop at 0.05 eV/Å, so either may be a shelf and no true minimum.", "top_above_the_reactants_eV": {"rev-vdW-DF2": 1.67, "r²SCAN+rVV10": 1.7, "optB88-vdW": 1.71, "RPBE": 1.85, "range": "0.18 eV, 10% of their mean size (0.04 eV without RPBE)"}, "top_above_the_free_molecule_eV": {"rev-vdW-DF2": 1.54, "r²SCAN+rVV10": 1.57, "optB88-vdW": 1.55, "RPBE": 1.9, "range": "0.36 eV, 22% of their mean size (0.03 eV without RPBE)", "signs": "agree"}, "reaction_energy_eV": {"rev-vdW-DF2": 0.5, "r²SCAN+rVV10": 0.53, "optB88-vdW": 0.49, "RPBE": 0.73, "range": "0.24 eV, 43% of their mean size (0.04 eV without RPBE)", "signs": "agree"}, "rates": {"about": "By transition-state theory, at kT/h over the highest in free energy of the top and the two sides, with no tunnelling, diffusion or count of equivalent paths. Where two fragments meet, a constant is per site, and is to be multiplied by both coverages. The adsorbate's atoms vibrate harmonically on a rigid slab, with imaginary modes and those under 50 cm⁻¹ raised to that, which understates the entropy of what is loosely bound.", "°C": [200, 300, 400], "forward": {"rev-vdW-DF2_zero_point_change_to_the_top_eV": -0.16, "rev-vdW-DF2_prefactor_over_the_top_at_300_°C_per_s": "6.8e+10", "log10_rate_constant_per_s": {"rev-vdW-DF2": [-5.2, -2.4, -0.4], "r²SCAN+rVV10": [-5.5, -2.7, -0.7], "optB88-vdW": [-5.7, -2.8, -0.8], "RPBE": [-7.2, -4.1, -1.8], "range": [2.0, 1.7, 1.4], "range_without_RPBE": [0.5, 0.4, 0.4]}}, "backward": {"rev-vdW-DF2_zero_point_change_to_the_top_eV": -0.04, "rev-vdW-DF2_prefactor_over_the_top_at_300_°C_per_s": "5.6e+12", "log10_rate_constant_per_s": {"rev-vdW-DF2": [0.7, 2.8, 4.4], "r²SCAN+rVV10": [0.7, 2.9, 4.4], "optB88-vdW": [0.1, 2.3, 3.9], "RPBE": [1.2, 3.3, 4.7], "range": [1.1, 1.0, 0.8], "range_without_RPBE": [0.6, 0.6, 0.5]}}, "from_the_gas": {"about": "Of an ideal gas that is trapped at every collision, and then either leaves or takes this step, on 15 sites a nm².", "collisions_per_site_and_s_at_10_Pa": [20000.0, 18000.0, 17000.0], "log10_chance_per_collision": {"rev-vdW-DF2": [-16.7, -14.0, -12.0], "r²SCAN+rVV10": [-17.0, -14.2, -12.2], "optB88-vdW": [-16.9, -14.1, -12.1], "RPBE": [-20.6, -17.1, -14.7], "range": [3.9, 3.1, 2.7], "range_without_RPBE": [0.3, 0.2, 0.2]}}}, "in_rev-vdW-DF2": {"apart": {"CH4*": "no bond to the slab", "CH3*": "C to 1 Al", "H*": "H to 2 Al and 1 Ti"}, "along_the_path": {"before": {"eV_against_the_top_on_the_structures_mesh": -1.61, "parting_C1–H2_Å": 1.1, "bonded": "no bond to the slab"}, "top": {"eV_against_the_top_on_the_structures_mesh": 0.0, "parting_C1–H2_Å": 1.58, "bonded": "C to 1 Al; H to 1 Al"}, "after": {"eV_against_the_top_on_the_structures_mesh": -1.33, "parting_C1–H2_Å": 2.73, "bonded": "C to 1 Al; H to 2 Al and 1 Ti"}}, "at_the_top": {"bonds_to_the_slab_Å": {"C1–Al(s)": [2.19], "H2–Al(s)": [1.75]}, "own_bonds_Å": {"C1–H3": 1.1, "C1–H4": 1.1, "C1–H5": 1.1}, "bader_charge_e": -0.91, "bader_charges_e": {"C1": -0.47, "H2": -0.5, "H3": 0.02, "H4": 0.02, "H5": 0.03}, "work_function_eV": {"clean": 4.3, "with_it": 4.17}, "largest_move_of_a_slab_atom_Å": 0.18, "wavenumbers_cm-1": "1294i 64 87 150 328 425 693 771 1107 1324 1393 1482 2913 3002 3028", "structure_Å": "C1 0.00 0.00 2.27; H2 -0.96 -0.37 1.07; H3 0.99 -0.42 2.49; H4 -0.08 1.04 2.63; H5 -0.74 -0.61 2.80; Al(s) 0.34 0.33 0.13"}}, "notes": ["No barrier was sought between the gas and its adsorbed state."], "run_times": ["a search for a fragment's poses with the learned potential PET-MAD (89 atoms): 87 s on 16 vCPUs (AMD EPYC).", "a search for a step's saddles with the learned potential PET-MAD (89 atoms): 714 s on 16 vCPUs (Intel Xeon).", "rev-vdW-DF2 search for a saddle and its ends in our DFT code, with the learned potential PET-MAD choosing the steps (89 atoms): 462 s on 16 vCPUs (AMD EPYC).", "rev-vdW-DF2 relaxation of a slab in our DFT code (84 atoms): 22 s on 16 vCPUs (AMD EPYC).", "rev-vdW-DF2 single point on a slab in our DFT code, with a search for lower electronic states, 3 runs (84 to 89 atoms): 16 to 228 s each on 16 vCPUs (AMD EPYC).", "r²SCAN+rVV10 single point on a slab in our DFT code, with a search for lower electronic states, 2 runs (84 to 89 atoms): 87 to 312 s each on 16 vCPUs (AMD EPYC, Intel Xeon).", "optB88-vdW single point on a slab in our DFT code, with a search for lower electronic states, 2 runs (84 to 89 atoms): 23 to 80 s each on 16 vCPUs (AMD EPYC).", "RPBE single point on a slab in our DFT code, with a search for lower electronic states, 2 runs (84 to 89 atoms): 21 to 64 s each on 16 vCPUs (AMD EPYC).", "searches for saddles and their ends with a learned potential, and not DFT (89 atoms): 38 s on one shared H100.", "rev-vdW-DF2 force constants of an adsorbate by finite differences in our DFT code (89 atoms): 323 s on 16 vCPUs (AMD EPYC)."]}